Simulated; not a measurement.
{"formula": "La2Rh3AuSb4", "space_group": "P-4m2", "property": "electric field gradients and quadrupole couplings", "method": {"name": "r²SCAN", "program": "dft", "known_error": "These runs use's own PAW data, which differ from the ground state's."}, "notes": ["The gradients are for atoms at rest. Vzz is the tensor's principal value of largest size. A coupling is the size of eQVzz/h, for the isotope's tabulated quadrupole moment Q (Stone, IAEA, INDC(NDS)-0833, 2021). A site's number counts its element's sites in the structure's order.", "Spin–orbit coupling is left out, which can move the gradients at and beside Au and Sb. In our tests it moved some heavy elements' by next to nothing, and Bi's in Bi₂Se₃ by over half."], "values": {"sites": {"La": {"Vzz_1e21_V_per_m2": -1.67, "asymmetry": 0.26, "isotope": "139La", "quadrupole_coupling_size_MHz": 8.34, "highest_NQR_line_MHz": 1.77}, "Rh1": {"Vzz_1e21_V_per_m2": -2.42, "asymmetry": 0.0}, "Rh2": {"Vzz_1e21_V_per_m2": -3.66, "asymmetry": 0.09}, "Au": {"Vzz_1e21_V_per_m2": -7.64, "asymmetry": 0.0, "Vzz_axis": "along c", "isotope": "197Au", "quadrupole_coupling_size_MHz": 101, "highest_NQR_line_MHz": 50.5}, "Sb1": {"Vzz_1e21_V_per_m2": -14.3, "asymmetry": 0.0, "isotope": "121Sb", "quadrupole_coupling_size_MHz": 188, "highest_NQR_line_MHz": 56.5}, "Sb2": {"Vzz_1e21_V_per_m2": -15.0, "asymmetry": 0.0, "isotope": "121Sb", "quadrupole_coupling_size_MHz": 197, "highest_NQR_line_MHz": 59.1}, "Sb3": {"Vzz_1e21_V_per_m2": 8.65, "asymmetry": 0.68, "isotope": "121Sb", "quadrupole_coupling_size_MHz": 114, "highest_NQR_line_MHz": 31.7}}}, "structure": {"cell": {"a": 4.631, "c": 10.452}, "sites": [["La", "2g", 0, 0.5, 0.2487], ["Rh", "1a", 0, 0, 0], ["Rh", "2g", 0, 0.5, 0.6155], ["Au", "1b", 0.5, 0.5, 0], ["Sb", "1c", 0.5, 0.5, 0.5], ["Sb", "1d", 0, 0, 0.5], ["Sb", "2g", 0, 0.5, 0.8624]], "relaxed_in": "r²SCAN", "starting_structure": "a calculated one from the Alexandria database"}, "ground_state": {"method": "r²SCAN", "program": "dft", "energy_above_hull_meV_per_atom": 38, "magnetic_order": "none"}, "notes_on_the_results": {"notes": ["By Löwdin's projections in the DFT code, Au's d orbitals hold 9.63 electrons, and dxy + dx²−y² − (dxz + dyz)/2 − dz² is +0.02, with z along the axis of Vzz. These counts move charge from anions to cations, so they compare only between sites with like neighbours, and to about 0.03 electron. A positive imbalance makes Vzz more positive, but uneven p orbitals, which aren't counted, often outweigh it.", "The gradient at Au is less sure than the known error says. Those of linear gold(I) were 11 to 38% too small, and those of square-planar gold(III) up to 1.9 mm/s off, most of all where the measured one is near zero.", "At La, Rh1, Rh2, Sb1, Sb2 and Sb3, a coarser mesh of k-points may change the gradient by up to a quarter, or by 0.04 × 10²¹ V/m² where it is small."]}, "run_times": {"this_property": ["r²SCAN single point with electric field gradients (10 atoms, 1,800 k-points): 2.1 min on 4 vCPUs (Intel Xeon).", "r²SCAN single point with electric field gradients on a coarser k-mesh as a check (10 atoms, 784 k-points): 80 s on 4 vCPUs (Intel Xeon).", "r²SCAN single point (10 atoms, 384 k-points): 52 s on 4 vCPUs (AMD EPYC).", "Together these used 17 vCPU-minutes."]}}